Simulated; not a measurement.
{"formula": "CaPtZnGe2", "space_group": "I-4m2", "property": "relaxed structure and formation energy", "method": {"name": "r²SCAN", "program": "our DFT code", "known_error": "On alloys and other crystals with few anions or none in our tests, it missed measured formation enthalpies by 0.05 eV per atom and volumes by 1.5% on average. Its competing phases and elements may have used any of our builds. Put on one zero, their energies agreed within 0.13 meV per atom in nine of ten, but about one magnetic run in fifty ended in another state."}, "notes": ["A learned potential took the relaxation's first steps, and DFT finished it. No distortion of lower symmetry was looked for, except any that an order of spins or orbitals brings, so the crystal may be unstable against one.", "The values with spin–orbit coupling rest on a further run, with no atom moved. All the others leave it out. In our tests on six compounds, our DFT code and VASP differed by 0.01 eV per atom on average in the coupling's effect on the formation energy.", "The hull is built from a list of measured and predicted phases of these elements, in the same method. Most of those were relaxed by a learned potential and then loosely by DFT, which in a few left the potential's cell as it was.", "In our tests the cohesive energies of 22 transition metals missed by 0.4 eV per atom on average, and a compound carries its elements' errors in proportion.", "The states at the Fermi level are averaged over about 0.1 eV.", "The formation energy is relative to fcc Ca, fcc Pt, hcp Zn and diamond Ge.", "Our list of phases has no other structure of this formula, so none was compared."], "values": {"formation_energy_eV_per_atom": -0.615, "energy_above_hull_meV_per_atom": 39, "cohesive_energy_eV_per_atom": 4.01, "band_gap_eV": 0.0, "states_at_fermi_level_per_eV_per_atom": 0.31, "unenhanced_sommerfeld_coefficient_mJ_per_K2_per_mol_of_atoms": 0.72, "density_g_per_cm3": 7.97, "volume_Å3_per_atom": 18.57, "magnetic_order": "none", "formation_energy_with_spin_orbit_eV_per_atom": -0.603, "band_gap_with_spin_orbit_eV": 0.0, "states_at_fermi_level_with_spin_orbit_per_eV_per_atom": 0.3, "dimensions_of_bonding": 3, "is_polar": false, "nearest_neighbours_Å": {"Ge–Ge": 2.47, "Pt–Ge": 2.53, "Zn–Ge": 2.53, "Ca–Ge": 3.21}, "neighbours": {"Ca": "8 Ge at 3.21 Å, 4 Pt at 3.38 Å and 4 Zn at 3.38 Å", "Pt": "4 Ge at 2.53 Å, 4 Zn at 2.96 Å and 4 Ca at 3.38 Å", "Zn": "4 Ge at 2.53 Å, 4 Pt at 2.96 Å and 4 Ca at 3.38 Å", "Ge": "1 Ge at 2.47 Å, 2 Pt at 2.53 Å, 2 Zn at 2.53 Å and 4 Ca at 3.21 Å"}, "lowest_mixture_of_other_formulas": [{"formula": "Ca2PtGe3", "space_group": "P6/mmm", "share_of_atoms": 0.4, "formation_energy_eV_per_atom": -0.817, "structure_is_from": "OQMD"}, {"formula": "PtZn3", "space_group": "I4/mmm", "share_of_atoms": 0.267, "formation_energy_eV_per_atom": -0.441, "structure_is_from": "the Materials Project"}, {"formula": "CaPtGe2", "space_group": "Immm", "share_of_atoms": 0.267, "formation_energy_eV_per_atom": -0.787, "structure_is_from": "the Materials Project"}, {"formula": "Ge", "share_of_atoms": 0.067}], "energy_above_that_mixture_meV_per_atom": 39}, "structure": {"cell": {"a": 4.182, "c": 10.618}, "sites": [["Ca", "2a", 0, 0, 0], ["Pt", "2c", 0, 0.5, 0.25], ["Zn", "2d", 0, 0.5, 0.75], ["Ge", "4e", 0, 0, 0.3835]], "relaxed_in": "r²SCAN", "before_relaxation": {"source": "a calculated one from the Alexandria database", "space_group": "I-4m2", "cell": {"a": 4.209, "c": 10.777}, "sites": [["Ca", "2a", 0, 0, 0], ["Pt", "2c", 0, 0.5, 0.25], ["Zn", "2d", 0, 0.5, 0.75], ["Ge", "4e", 0, 0, 0.3843]]}}, "notes_on_the_results": {"notes": ["No lower state came from starting with parallel or opposed spins."]}, "run_times": {"relaxation_and_ground_state": ["The learned potential PET-MAD, first guess at the structure, which DFT may not use (5 atoms): 16 s on 4 vCPUs (AMD EPYC).", "Our DFT code, r²SCAN single point, 10 runs: from 9 s (5 atoms, 400 k-points, light settings) to 30 s (10 atoms, 200 k-points, spin-polarised, light settings) on 4 vCPUs (Intel Xeon), summing to 2.4 min.", "Our DFT code, r²SCAN single point (10 atoms, 288 k-points, spin-polarised, light settings): 9 s on 16 vCPUs (AMD EPYC).", "Our DFT code, r²SCAN relaxation (5 atoms, 400 k-points, 4 steps): 16 s on 4 vCPUs (Intel Xeon).", "Our DFT code, r²SCAN single point with band energies (5 atoms, 512 k-points, bands at 210 k-points): 29 s on 4 vCPUs (Intel Xeon).", "Our DFT code, r²SCAN single point with density of states (5 atoms, 243 k-points, 1,944-point k-mesh for the density of states): 19 s on 4 vCPUs (Intel Xeon).", "Our DFT code, r²SCAN+SOC single point with density of states (5 atoms, 243 k-points, 1,944-point k-mesh for the density of states): 12 s on 16 vCPUs (AMD EPYC).", "Together these used 21 vCPU-minutes."]}}